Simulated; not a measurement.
{"formula": "Ba3W2O9", "space_group": "R-3c", "property": "point defect", "of": {"defect": "Ta on W's site"}, "method": {"name": "r²SCAN supercell at one k-point, searched from several starting structures in PBEsol, relaxed in VASP, given its energies by single points in our DFT code, corrected for its size, and set against HSE06's band edges", "program": "VASP 6.6.1 for the supercells' structures, with our DFT code for their energies, our DFT code for the band edges and the permittivity, and pydefect 0.10.1 for the correction", "known_error": "Twenty-four acceptors' levels were 0.26 eV from measured ones on average, and mostly too deep, and localised holes were up to 0.8 eV too deep; formation energies were 0.5 eV off for Schottky and Frenkel pairs, nearly all in halides, and a like calculation of neutral oxygen vacancies was 0.8 eV off. All those tests but the oxygen vacancies' had VASP's energies for the supercells, and not our DFT code's. The cells weren't relaxed again in our DFT code, which would usually change the energies only slightly. A capture's relaxation and emission peak are more sensitive to that."}, "notes": ["Charges from +1 to −1 were calculated, in a supercell of 56 atoms whose images lie 10.2 Å apart. There, at one mean-value k-point, away from Γ, VASP relaxed seven defect structures with PBEsol, and then, with r²SCAN, the best at each charge that the defect held. A relaxation stops, often at its first step in the second functional, once it is predicted to gain under 4 meV more in the first or 8 meV in the second, and that gain is counted. One that runs out of steps may have up to 50 meV left. The size correction (after Kumagai and Oba) uses a static permittivity of 17.2 to 18.2 by axis.", "Where Ta has a partly filled d or f shell, its levels are less sure, since r²SCAN misplaces such a shell.", "This Ta has no valence electron left to give once the defect's charge is −1, so at +1 the further holes are on the host's atoms, some of which may have formed a new bond. Only the nearest neighbours are listed, so longer bonds may be left out. In such a compound of W, HSE06's gap may be too wide as well as too narrow, and the levels' depths err with it. The edges' error also passes into the formation energies of charged states, and of those with a shallow or localised carrier.", "The remaining notes are on the crystal's structure and ground state.", "In a wide-gap oxide of Ti, V, Nb, Ta, Mo or W, the gap in r²SCAN is typically 0 to 15% below the measured edge of absorption, by our tests."], "caution": "Some of these results are doubtful; see the notes after them.", "values": {"host_band_gap_eV": 5.01, "stable_charges": null, "transition_levels": [{"charges": "+1/0", "above_valence_band_eV": null, "below_conduction_band_eV": null}, {"charges": "0/-1", "above_valence_band_eV": 1.29, "below_conduction_band_eV": 3.72, "kind": "hole localised at the defect"}], "formation_energy_with_fermi_level_at_valence_band_top_eV": {"+1": null, "0": 1.62, "-1": 2.91}, "formation_energy_with_fermi_level_in_mid_gap_eV": 0.4, "growth_for_these_energies": {"favours_the_defect": "most", "chemical_potentials_from_elements_at_0_K_eV": {"Ta": -9.24, "W": -7.61}, "in_equilibrium_with": ["O₂ gas at 1000 K and 1 bar", "solid Ba₂WO₅ from the Materials Project", "solid Ba₄Ta₂WO₁₂ (structure by analogy)"]}, "unpaired_electrons": {"+1": null, "0": 1, "-1": 0}, "capture_of_a_carrier": {"charge_before": 0, "captures": "electron", "zero_phonon_line_eV": 3.72, "relaxation_energy_eV": 1.31, "mean_phonon_energy_meV": 52, "huang_rhys_factor": 25.1, "classical_barrier_to_nonradiative_capture_eV": 1.12, "emission_peak_if_radiative_eV": 2.42, "emission_width_at_300_K_eV": 0.7}}, "structure": {"cell": {"a": 10.158, "c": 13.996}, "sites": [["Ba", "18e", 0.3291, 0, 0.25], ["W", "12c", 0, 0, 0.145], ["O", "18e", 0.8549, 0, 0.25], ["O", "36f", -0.0014, 0.1604, 0.0897]], "relaxed_in": "r²SCAN", "starting_structure": "a measured one from the Crystallography Open Database"}, "ground_state": {"method": "r²SCAN", "program": "our DFT code", "energy_above_hull_meV_per_atom": 0, "magnetic_order": "none"}, "notes_on_the_results": {"notes": ["Aligned by the mean electrostatic potential, HSE06's valence-band top lies 0.76 eV below r²SCAN's, and its conduction-band bottom 0.43 eV above r²SCAN's, whose gap is 3.82 eV with the supercell's settings. These values leave out spin–orbit coupling, which narrows the ground state's gap by 0.05 eV. Unless it is said below, a deep level stays put while those edges move, so its depth changes by that edge's shift.", "The formation energies and levels are from single points in our DFT code with r²SCAN, at the same k-point, on the structures that VASP relaxed: the perfect cell's and the defect's at charges of +1, 0 and −1, and also as the trapped hole distorts it. The elements' energies are our DFT code's too, as the chemical potentials are. The structures, the spins, the orbitals that decide which states count and the relaxation that follows a capture are VASP's. So are r²SCAN's own gap and band edges above, and the energy by which the perfect crystal traps a carrier, which therefore compares only roughly with the energies here.", "The level (+1/0) isn't settled, since if the localised hole comes out too deep, it comes out too near the valence band. At the level (0/−1) the hole is localised on a pair of O that were 2.60 Å apart. Its energy is taken from the orbital that it empties, in the distorted cell with that orbital filled, since r²SCAN would spread it out, and moves with the valence-band top from r²SCAN to HSE06.", "At a charge of −1, it has 6 O at 1.88 to 2.16 Å, where W had 6 O at 1.81 to 2.08 Å. At a charge of +1, it has 6 O at 1.83 to 2.28 Å, where W had 6 O at 1.81 to 2.08 Å, and lies 0.4 Å off the site, and 2 O atoms have moved 0.7 to 0.8 Å off their sites. At a charge of 0 the defect has the localised hole. It is shared by two O, which close from 2.60 to 2.28 Å and hold 45% of its orbital each.", "At a charge of 0 the defect can capture an electron from the conduction-band bottom, which frees 3.72 eV. The atoms then move, by 3.7 amu^½ Å in mass-weighted distance, and give 1.31 eV to phonons, so the emission peaks at 2.42 eV. Of that relaxation, 0.39 eV is the correction for the cell's size, mostly for the ions' polarisation beyond it. The motion and its forces are only those within the cell. By the forces that set off that motion, the phonons' mean energy is 52 meV, and so the Huang–Rhys factor is 25. That makes the band 0.61 eV wide at half its height in the cold, and 0.70 eV at 300 K. The two states' parabolas cross 1.1 eV up, which is the classical barrier to capture without light. Any error in HSE06's gap passes into these energies. Stiff modes rule the phonons' mean energy, so the Huang–Rhys factor is a lower bound. The electron is taken from its band's edge, though by this method it first traps itself in this crystal, by 0.74 eV, which would lower the zero-phonon line by as much. In our tests in GaN, this method's emission peaks were 0.15 to 0.9 eV too low.", "By this method a hole also traps itself in the perfect crystal, by 0.82 eV, so no more than the rest of its depth binds it to the defect.", "O₂ is taken as no richer than at 1000 K and 1 bar, and all else is at 0 K. With the Fermi level less than 2.10 eV below the conduction-band bottom its energy is below zero, so it would form until it had pushed the Fermi level back.", "With two or more holes, this defect may have a lower structure than the search found, since two O atoms can then bond, and not every pair was tried. So the values that this is likeliest to change aren't given, and the others are for the structures that were found."]}, "run_times": {"this_property": ["Our DFT code, HSE06 single point with band energies (28 atoms, 3×3×3 k-mesh, bands at 2 k-points): 1.7 min on 16 vCPUs (AMD EPYC).", "Our DFT code, r²SCAN single point with band energies, 2 runs (28 atoms, 54 k-points): 16 s (bands at 4 k-points) and 33 s (bands at 12 k-points) on 4 vCPUs.", "Our DFT code, r²SCAN DFPT Γ-point phonons, permittivity and Born charges with their ground state (28 atoms, 3×3×3 k-mesh, further k-points of its own for the field's response): 56 s on 16 vCPUs (AMD EPYC).", "pydefect, finite-size charge corrections, 14 runs: 2 to 4 s each on 4 vCPUs (AMD EPYC), summing to 35 s.", "Our DFT code, r²SCAN single point, 5 runs (56 atoms, 1 k-point): from 20 s to 68 s (spin-polarised) on 4 vCPUs (Intel Xeon), summing to 3.1 min.", "Its runs, timed or not, include those on the perfect crystal, and any on an element, but not those behind its hull of competing phases."]}}